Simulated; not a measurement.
{"subject": "A step of wet etching: the Si–C bond of Si(OH)₃–CH₂SiH₃, attacked in water by H₂SO₅, as an oxidant, with 3 further water molecules", "context": "The cluster is a free molecule that stands for one site of SiC or SiCO, with no lattice to hold it. The etchant is met in sulfuric acid with H₂O₂. Clusters and etchants are crossed systematically, so this needn't be a workable etch, and one step's rate isn't a film's etch rate.", "cluster_smiles": "O[Si:1](O)(O)[CH2:2][SiH3]", "etchant_smiles": "[OH:3][O:4]S(O)(=O)=O", "numbered_atoms": "1 is the centre, 2 leaves it, and 3 or an atom like it attacks, and parts from 4. Protons on N, O, S and halogens are free to move, so the names are of the starting forms.", "total_charge": 0, "method": {"search": "A learned potential (OrbMol-v2), with a correction for the solvent that we fitted to DFT, searched at random for the complexes, intermediates and saddles, with protons passing directly or by way of the other molecules. It kept only paths on which the named etchant breaks the named bond, though a water may bind the centre too, and which leave the cluster's other bonds whole. So an attack by another of the molecules, on another bond or on a capping group may be faster. Most of that search ran on a quicker network that we taught to copy the potential, which then refined the lowest. All structures are closed shells, so no path by way of radicals, or of the solid's own electrons and holes, was searched.", "structures_and_vibrations": "B3LYP-D4 in PySCF, in a C-PCM continuum of water with SMD's radii (but at least 2 Å for metals), then converged the lowest candidates, followed each saddle downhill to both its ends by relaxations in short steps, and gave the vibrations, by differences of its forces. Its basis is def2-SVP on H to F, and def2-TZVP on heavier atoms without the main groups' f functions, with diffuse functions on N, chalcogens and halogens. Every structure, vibration and energy here is from DFT or beyond. ", "energies": "Final energies are single points by PySCF, in the def2-TZVPD basis with density fitting, in SMD's continuum of water at 25 °C, with SMD18's radii for Br and I and at least 2 Å for each metal. Elements past Kr have def2's scalar-relativistic core potentials, and there is no other relativity, no spin–orbit coupling and no counterpoise correction. The second continuum is C-PCM, with 1.2 times the van der Waals radii (1.32 Å for H, and at least 2.4 Å for metals) and no surface tensions. The values in a vacuum are on the same structures. There most ions with two or more negative charges don't bind their last electrons, which only the basis holds in. CCSD(T) is a composite estimate of its basis limit in a vacuum, with ωB97M-V's solvation energy added: Hartree–Fock in quadruple zeta, MP2's correlation extrapolated from triple and quadruple zeta (both by PySCF), and Psi4's DLPNO-CCSD(T) less its local MP2 in triple zeta, with its normal cut-offs, but for a tight one on pairs and looser ones on triples. The bases are jun-cc-pV(n+d)Z for H, B to F and Al to Cl, cc-pwCVnZ for the d block, and aug-cc-pwCVnZ less its highest diffuse shell for the heavier p block, with core potentials from Cu on. The d block's outer cores and the heavier p block's d shells are correlated, and other cores are frozen. On 14 small reactions of ours, the local approximation was 0.014 eV (0.6% of their mean size) from canonical CCSD(T) on average, and at most 0.04 eV (3%), and bound every complex a little too weakly.", "charges_and_bond_orders": "Charges, Wiberg's bond orders (both in intrinsic atomic orbitals) and frontier levels are ωB97M-V's in SMD. Atoms are numbered by their lines in that point's own structure, and angles are in degrees.", "free_energies": "A free energy adds to each method's energy the zero-point and thermal terms of a rigid rotor and harmonic oscillator, with Grimme's free-rotor entropy for soft modes, at 1 mol/L. Each state is the lowest arrangement that was found for it, with no symmetry number or entropy of conformers, so values are for one bond. Changes of conformer and of hydrogen bonds, the moves of protons away from an intermediate's centre or within the reactants' and products' complexes, and a metal's uptake of water are all taken to be fast.", "barriers_and_rates": "The barrier is the largest rise in free energy along the path, from the separate reactants, their complex, or any intermediate that is reached before that rise's top. B3LYP-D4, with estimated thermal terms, judges which minima off the path are so reached. But where such a minimum seemed deep enough to raise the barrier, and its way in lay within about 30 kJ/mol of that top, ωB97M-V at 25 °C settles it for all methods. Every method's barrier is along the path that is lowest by ωB97M-V, which needn't be its own lowest. Rates are Eyring's, with no tunnelling or recrossing. The continuum is that of pure water at 25 °C at every temperature, which is a rough stand-in for a hot or concentrated bath, and its own entropy is counted in the energy. Bringing molecules together costs a gas's entropy here, so a barrier from the separate reactants probably grows too fast with temperature, by roughly 15 kJ/mol in 100 K, and these rates give no reliable activation energy."}, "known_errors": "These calculations missed their check against measurements, in every method. On 31 measured rates of molecules in water, ωB97M-V's barriers are 13 kJ/mol (17%) off on average, which is over a hundredfold in rate. It orders 49 of 53 clearly different pairs of molecules' rates rightly, but its differences are about as far off as the measured ones are large. Against 19 etch rates of Si, Ge and their compounds, each taken as one site's barrier, it's 27 kJ/mol (30%) off, and orders only 16 of 21 clear pairs rightly, so it doesn't predict selectivities. Its 22 activation energies are 30 kJ/mol (51%) too low on average. No molecule tested an oxidation, fluoride's attack on Si, or any bond of Si or Ge but Si–O, and nothing tested HfO₂, ZrO₂, a low-k film or any III–V compound but AlN. In our oxidations by peroxides, ωB97M-V is on average 14 kJ/mol (about 12% of the barrier) above CCSD(T) at 100 highest saddles whose O–O is over 1.7 Å, by up to 49, but on average level with it at 292 shorter ones. So a barrier with a long O–O is probably too high, and its choice between two mechanisms with unlike O–O lengths is unreliable. The products' complex is the lowest oxidised form that was found, which may lie further steps beyond the last saddle. In our own tests, three new searches in place of the one, with an earlier and less thorough way of following them up, moved 102 barriers by 4 kJ/mol (6%) on average, 13 of them by over 10, and by at most 26. Converging and vibrating the structures again in a triple-zeta basis on every atom moved 21 smaller cases' barriers by 1.2 kJ/mol (1.4%) on average, and by at most 4. The forces leave out the grid's response. Adding it, on a finer grid, moved 34 structures' free energies by 0.3 kJ/mol on average (0.4% of a typical barrier), and by at most 3.", "separate_reactants": {"about": "The zero of every level is the cluster alone at 1 mol/L, and the etchant together with its waters at 1 mol/L, each in the continuum. That leaves out the coming together of HSO₅⁻ and H₃O⁺ from a dilute bath, whose free energy is +20 kJ/mol by ωB97M-V at 1 mol/L, from three waters round each.", "cluster": {"centre": "Si2", "centre's_charge": 1.86, "centre's_neighbours": [{"atoms": "Si2–C5", "group": "CH₂(Si), which leaves", "length_ang": 1.842, "bond_order": 0.78, "charge": -1.14}, {"atoms": "Si2–O1", "group": "OH", "length_ang": 1.65, "bond_order": 0.75, "charge": -0.92, "hydrogen_bonds_accepted": 0, "angle_from_the_leaving_atom": 107}, {"atoms": "Si2–O3", "group": "OH", "length_ang": 1.645, "bond_order": 0.75, "charge": -0.92, "hydrogen_bonds_accepted": 0, "angle_from_the_leaving_atom": 108}, {"atoms": "Si2–O4", "group": "OH", "length_ang": 1.652, "bond_order": 0.75, "charge": -0.91, "hydrogen_bonds_accepted": 0, "angle_from_the_leaving_atom": 115}], "highest_filled_eV": -10.857, "lowest_empty_eV": 0.716}, "etchant_with_its_waters": {"molecules": "HSO₅⁻ + H₃O⁺ + 2 H₂O", "highest_filled_eV": -10.793}}, "mechanism": "oxidation in several steps", "lowest_path_found": [{"point": "the reactants' complex", "molecules": "Si₂CH₈O₃ + HSO₅⁻ + H₃O⁺ + 2 H₂O", "free_energy_at_25_C_kJ_per_mol": {"ωB97M-V": 13.8, "PBE0-D3(BJ)": 5.7, "r²SCAN-D4": 6.8, "LC-ωPBE-D3(BJ)": 13.3, "ωB97M-V in C-PCM": 9.2}, "energy_without_thermal_terms_by_ωB97M-V_kJ_per_mol": -48.6, "centre": "Si2", "centre's_charge": 1.84, "centre's_neighbours": [{"atoms": "Si2–C5", "group": "CH₂(Si), which leaves", "length_ang": 1.841, "bond_order": 0.8, "charge": -1.13}, {"atoms": "Si2–O1", "group": "OH", "length_ang": 1.637, "bond_order": 0.78, "charge": -0.93, "hydrogen_bonds_accepted": 0, "angle_from_the_leaving_atom": 108}, {"atoms": "Si2–O3", "group": "OH", "length_ang": 1.666, "bond_order": 0.71, "charge": -0.87, "hydrogen_bonds_accepted": 1, "angle_from_the_leaving_atom": 114}, {"atoms": "Si2–O4", "group": "OH", "length_ang": 1.646, "bond_order": 0.73, "charge": -0.89, "hydrogen_bonds_accepted": 1, "angle_from_the_leaving_atom": 110}]}, {"point": "saddle 1", "what": "Between the two ends of its descents, Si2–O7 forms, H16 moves from O13 to O1 and H29 moves from O7 to O14.", "unstable_mode_per_cm": "78i", "that_mode_mostly_changes": ["Si2–O7"], "free_energy_at_25_C_kJ_per_mol": {"ωB97M-V": 61.1, "PBE0-D3(BJ)": 63.8, "r²SCAN-D4": 59.7, "LC-ωPBE-D3(BJ)": 61.8, "ωB97M-V in C-PCM": 57.1}, "energy_without_thermal_terms_by_ωB97M-V_kJ_per_mol": 12.6, "centre": "Si2", "centre's_charge": 1.81, "centre's_neighbours": [{"atoms": "Si2–C5", "group": "CH₂(Si), which leaves", "length_ang": 1.845, "bond_order": 0.8, "charge": -1.12}, {"atoms": "Si2–O1", "group": "OH₂", "length_ang": 1.796, "bond_order": 0.48, "charge": -0.7, "hydrogen_bonds_accepted": 0, "angle_from_the_leaving_atom": 101}, {"atoms": "Si2–O3", "group": "OH", "length_ang": 1.63, "bond_order": 0.79, "charge": -0.91, "hydrogen_bonds_accepted": 0, "angle_from_the_leaving_atom": 120}, {"atoms": "Si2–O4", "group": "OH", "length_ang": 1.639, "bond_order": 0.78, "charge": -0.9, "hydrogen_bonds_accepted": 0, "angle_from_the_leaving_atom": 116}, {"atoms": "Si2–O7", "group": "OH(O)", "length_ang": 2.316, "bond_order": 0.18, "charge": -0.39, "hydrogen_bonds_accepted": 0, "angle_from_the_leaving_atom": 82}], "other_changing_bonds": [{"atoms": "O1–H16", "length_ang": 1.054, "bond_order": 0.59}, {"atoms": "O7–H29", "length_ang": 1.038, "bond_order": 0.63}, {"atoms": "O13–H16", "length_ang": 1.443, "bond_order": 0.23}, {"atoms": "O14–H29", "length_ang": 1.501, "bond_order": 0.2}]}, {"point": "intermediate 1", "what": "an adduct", "molecules": "Si₂CH₉SO₈⁻ + H₃O⁺ + 2 H₂O", "free_energy_at_25_C_kJ_per_mol": {"ωB97M-V": 56.7, "PBE0-D3(BJ)": 57.6, "r²SCAN-D4": 50.5, "LC-ωPBE-D3(BJ)": 56.7, "ωB97M-V in C-PCM": 59.7}, "energy_without_thermal_terms_by_ωB97M-V_kJ_per_mol": -0.4, "centre": "Si2", "centre's_charge": 1.78, "centre's_neighbours": [{"atoms": "Si2–C5", "group": "CH₂(Si), which leaves", "length_ang": 1.866, "bond_order": 0.76, "charge": -1.12}, {"atoms": "Si2–O1", "group": "OH₂", "length_ang": 1.988, "bond_order": 0.34, "charge": -0.71, "hydrogen_bonds_accepted": 0, "angle_from_the_leaving_atom": 92}, {"atoms": "Si2–O3", "group": "OH", "length_ang": 1.654, "bond_order": 0.74, "charge": -0.92, "hydrogen_bonds_accepted": 0, "angle_from_the_leaving_atom": 120}, {"atoms": "Si2–O4", "group": "OH", "length_ang": 1.659, "bond_order": 0.75, "charge": -0.9, "hydrogen_bonds_accepted": 0, "angle_from_the_leaving_atom": 120}, {"atoms": "Si2–O7", "group": "O(O)", "length_ang": 1.827, "bond_order": 0.47, "charge": -0.49, "hydrogen_bonds_accepted": 1, "angle_from_the_leaving_atom": 89}], "imaginary_modes_counted_as_real_per_cm": ["36i"]}, {"point": "saddle 2", "what": "Between the two ends of its descents, C5–O7 forms, Si2–C5 breaks, O7–O8 breaks and H25 moves from O1 to O10.", "unstable_mode_per_cm": "507i", "that_mode_mostly_changes": ["O7–O8", "C5–O7"], "free_energy_at_25_C_kJ_per_mol": {"ωB97M-V": 148.5, "PBE0-D3(BJ)": 126.4, "r²SCAN-D4": 90.1, "LC-ωPBE-D3(BJ)": 167.1, "ωB97M-V in C-PCM": 147.9}, "energy_without_thermal_terms_by_ωB97M-V_kJ_per_mol": 85.9, "centre": "Si2", "centre's_charge": 1.82, "centre's_neighbours": [{"atoms": "Si2–C5", "group": "CH₂(Si), which leaves", "length_ang": 2.021, "bond_order": 0.51, "charge": -0.99}, {"atoms": "Si2–O1", "group": "OH₂", "length_ang": 1.821, "bond_order": 0.47, "charge": -0.7, "hydrogen_bonds_accepted": 0, "angle_from_the_leaving_atom": 169}, {"atoms": "Si2–O3", "group": "OH", "length_ang": 1.681, "bond_order": 0.66, "charge": -0.87, "hydrogen_bonds_accepted": 1, "angle_from_the_leaving_atom": 95}, {"atoms": "Si2–O4", "group": "OH", "length_ang": 1.654, "bond_order": 0.75, "charge": -0.9, "hydrogen_bonds_accepted": 0, "angle_from_the_leaving_atom": 97}, {"atoms": "Si2–O7", "group": "O(O)", "length_ang": 1.686, "bond_order": 0.66, "charge": -0.51, "hydrogen_bonds_accepted": 0, "angle_from_the_leaving_atom": 74}], "other_changing_bonds": [{"atoms": "C5–O7", "length_ang": 2.238, "bond_order": 0.24}, {"atoms": "O7–O8", "length_ang": 1.727, "bond_order": 0.64}]}, {"point": "the products' complex", "molecules": "Si₂CH₈O₄ + HSO₄⁻ + H₃O⁺ + 2 H₂O", "free_energy_at_25_C_kJ_per_mol": {"ωB97M-V": -306.6, "PBE0-D3(BJ)": -308.3, "r²SCAN-D4": -302.4, "LC-ωPBE-D3(BJ)": -310.9, "ωB97M-V in C-PCM": -312.3}, "energy_without_thermal_terms_by_ωB97M-V_kJ_per_mol": -370.8, "centre": "Si2", "centre's_charge": 1.96, "centre's_neighbours": [{"atoms": "Si2–C5", "group": "CH₂(O)(Si), which leaves", "length_ang": 2.764, "bond_order": 0, "charge": -0.43}, {"atoms": "Si2–O1", "group": "OH", "length_ang": 1.618, "bond_order": 0.8, "charge": -0.92, "hydrogen_bonds_accepted": 0}, {"atoms": "Si2–O3", "group": "OH", "length_ang": 1.625, "bond_order": 0.78, "charge": -0.9, "hydrogen_bonds_accepted": 0}, {"atoms": "Si2–O4", "group": "OH", "length_ang": 1.646, "bond_order": 0.7, "charge": -0.87, "hydrogen_bonds_accepted": 1}, {"atoms": "Si2–O7", "group": "O(C)", "length_ang": 1.644, "bond_order": 0.69, "charge": -0.73, "hydrogen_bonds_accepted": 1}]}], "barrier": {"at_25_C_kJ_per_mol": {"ωB97M-V": 148.5, "PBE0-D3(BJ)": 126.4, "r²SCAN-D4": 90.1, "LC-ωPBE-D3(BJ)": 167.1, "ωB97M-V in C-PCM": 147.9}, "range_over_the_methods_kJ_per_mol": 77.0, "that_range_as_percent_of_ωB97M-V's_barrier": 52, "by_ωB97M-V_it_runs": "from the separate reactants to saddle 2", "its_parts_by_ωB97M-V_kJ_per_mol": {"energy_in_a_vacuum": 22.0, "the_continuum": 63.9, "zero_point_energy": 6.3, "thermal_enthalpy": -1.7, "minus_T_times_entropy": 58.1}, "the_same_rise_by_the_structures'_B3LYP-D4_kJ_per_mol": 121.7}, "rates": [{"celsius": 25, "barrier_by_ωB97M-V_kJ_per_mol": 148.5, "log10_of_the_rate_per_second_with_1_mol_per_L_of_etchant_with_its_parts_together": {"ωB97M-V": -13.2, "PBE0-D3(BJ)": -9.3, "r²SCAN-D4": -3.0, "LC-ωPBE-D3(BJ)": -16.5, "ωB97M-V in C-PCM": -13.1}}, {"celsius": 80, "barrier_by_ωB97M-V_kJ_per_mol": 159.7, "log10_of_the_rate_per_second_with_1_mol_per_L_of_etchant_with_its_parts_together": {"ωB97M-V": -10.8, "PBE0-D3(BJ)": -7.5, "r²SCAN-D4": -2.1, "LC-ωPBE-D3(BJ)": -13.5, "ωB97M-V in C-PCM": -10.7}}, {"celsius": 130, "barrier_by_ωB97M-V_kJ_per_mol": 169.9, "log10_of_the_rate_per_second_with_1_mol_per_L_of_etchant_with_its_parts_together": {"ωB97M-V": -9.1, "PBE0-D3(BJ)": -6.2, "r²SCAN-D4": -1.5, "LC-ωPBE-D3(BJ)": -11.5, "ωB97M-V in C-PCM": -9.0}}], "net_reaction": {"about": "That bond's reaction with the neutral reagent, between separate molecules in the continuum with no explicit water, each at 1 mol/L but for water, which is pure. The path's own products may differ from these, as by taking up water. Against eight measured equilibria, ωB97M-V's net reactions are 28 kJ/mol (109%) too favourable for the four in which HF replaces a borate's OH, and 6 (47%) off on average for the rest.", "smiles": "O=S(=O)(O)OO + O[Si](O)(O)C[SiH3] >> O=S(=O)(O)O + O[Si](O)(O)OC[SiH3]", "free_energy_at_25_C_kJ_per_mol": {"ωB97M-V": -329.1, "PBE0-D3(BJ)": -321.5, "r²SCAN-D4": -318.1, "LC-ωPBE-D3(BJ)": -329.5, "CCSD(T)": -334.9, "ωB97M-V in C-PCM": -330.0}, "energy_without_thermal_terms_by_ωB97M-V_kJ_per_mol": -334.0}, "other_saddles_or_held_points": {"about": "These are the structures' own B3LYP-D4 energies, with no thermal terms, above the reactants' complex. None is on the paths above.", "list": [{"between": ["the reactants' complex", "an adduct"], "is_a_saddle": true, "energy_kJ_per_mol": 79.5, "changing_bonds_ang": ["O–H 1.04", "Si–O 2.19", "O–H 1.48"]}]}, "starts_in_the_search": 6951, "series": ["Si–CH₂SiH₃, with OH or F on the centre, in which what changes is the number of F groups on the centre", "Si(OH)₃ bound to a bridging C, in which what changes is the group that leaves", "Si(OH)–CH₂SiH₃, with OH or CH₂SiH₃ on the centre, in which what changes is the number of CH₂SiH₃ groups on the centre", "Si(OH)₃ bound to SiH₃ through a bridge, in which what changes is the bridge", "Si(OH)₃–CH₂SiH₃ with each etchant"], "structures_ang": {"the separate cluster": ["O -1.089 -1.054 -1.231", "Si 0.405 -0.538 -0.759", "O 1.176 -1.625 0.206", "O 1.382 -0.367 -2.080", "C 0.154 1.007 0.211", "Si -0.851 0.900 1.792", "H -1.162 -1.797 -1.848", "H 1.518 -2.446 -0.178", "H 1.048 0.132 -2.840", "H -0.332 1.747 -0.449", "H 1.149 1.413 0.467", "H -0.219 -0.029 2.763", "H -0.950 2.239 2.430", "H -2.228 0.418 1.516"], "the reactants' complex": ["O -1.136 -1.467 -0.571", "Si -1.327 0.145 -0.776", "O -2.129 0.805 0.527", "O 0.123 0.923 -0.777", "C -2.191 0.403 -2.380", "Si -1.325 -0.211 -3.929", "O -1.158 1.243 3.004", "O 0.118 0.588 2.963", "S 1.336 1.698 2.680", "O 2.469 0.781 2.660", "O 1.320 2.622 3.787", "O 1.016 2.297 1.393", "O 2.323 -0.568 -1.316", "O 2.572 -1.344 1.058", "O 0.181 -2.042 1.775", "H -0.708 -1.775 0.262", "H -3.044 0.521 0.687", "H 0.429 1.430 0.013", "H -3.179 -0.090 -2.331", "H -2.377 1.485 -2.501", "H 0.020 0.406 -4.063", "H -2.117 0.139 -5.136", "H -1.159 -1.686 -3.894", "H -1.506 1.089 2.079", "H 2.512 -1.027 0.055", "H 1.545 0.040 -1.239", "H 3.063 -0.020 -1.623", "H 1.671 -1.745 1.305", "H 2.636 -0.522 1.624", "H 0.021 -2.840 2.304", "H 0.002 -1.279 2.360"], "saddle 1": ["O 1.487 -2.041 -1.921", "Si 0.677 -1.045 -0.665", "O -0.569 -2.089 -0.546", "O 1.888 -1.093 0.437", "C 0.464 0.550 -1.567", "Si -1.137 0.695 -2.539", "O -0.432 0.129 0.995", "O -0.650 -0.624 2.199", "S -2.290 -0.890 2.376", "O -2.680 -1.590 1.160", "O -2.902 0.421 2.507", "O -2.265 -1.691 3.578", "O 3.506 -1.216 -3.137", "O 0.424 2.324 1.935", "O -1.568 2.576 3.739", "H 2.341 -1.694 -2.431", "H -1.348 -1.899 0.021", "H 2.494 -1.850 0.412", "H 1.301 0.648 -2.280", "H 0.527 1.409 -0.882", "H -1.252 -0.416 -3.519", "H -1.171 1.980 -3.284", "H -2.312 0.644 -1.634", "H 4.321 -1.388 -2.636", "H -0.251 2.514 2.642", "H 0.940 -2.580 -2.520", "H 3.468 -0.250 -3.241", "H 1.269 2.219 2.399", "H -0.042 1.019 1.358", "H -2.111 3.376 3.666", "H -2.126 1.854 3.379"], "intermediate 1": ["O 1.422 -1.973 -1.742", "Si 0.475 -0.922 -0.345", "O -0.680 -2.096 -0.499", "O 1.781 -1.187 0.644", "C 0.419 0.584 -1.444", "Si -0.998 0.572 -2.668", "O -0.390 0.024 0.956", "O -0.662 -0.764 2.142", "S -2.303 -0.871 2.378", "O -2.826 -1.518 1.183", "O -2.783 0.493 2.540", "O -2.312 -1.677 3.578", "O 3.449 -0.817 -2.923", "O 0.513 2.141 2.017", "O -1.305 2.509 3.677", "H 2.188 -1.542 -2.239", "H -1.497 -1.967 0.024", "H 2.456 -1.797 0.314", "H 1.359 0.670 -2.012", "H 0.321 1.501 -0.841", "H -0.916 -0.605 -3.572", "H -0.977 1.797 -3.512", "H -2.306 0.525 -1.964", "H 3.168 -0.054 -3.454", "H -0.227 2.358 2.752", "H 0.847 -2.398 -2.399", "H 3.934 -1.387 -3.541", "H 1.352 1.945 2.471", "H 0.200 1.277 1.539", "H -1.760 3.359 3.565", "H -1.942 1.819 3.372"], "saddle 2": ["O -0.452 -0.535 -1.753", "Si 0.770 0.601 -1.024", "O -0.428 1.677 -0.544", "O 1.400 0.784 -2.543", "C 2.258 1.541 -0.031", "Si 2.477 1.519 1.819", "O 1.265 -0.451 0.197", "O 0.633 -2.050 0.369", "S -0.713 -2.068 1.176", "O -1.763 -1.611 0.233", "O -0.870 -3.453 1.573", "O -0.598 -1.135 2.306", "O -1.514 1.286 1.824", "O 0.410 -2.376 -3.322", "O -3.660 0.344 0.872", "H -0.118 -1.265 -2.387", "H -1.236 1.689 -1.082", "H 2.221 1.291 -2.614", "H 1.971 2.557 -0.358", "H 3.196 1.248 -0.526", "H 3.318 2.674 2.250", "H 3.162 0.285 2.279", "H 1.179 1.642 2.527", "H -4.347 0.085 1.507", "H -1.074 -0.962 -1.092", "H -1.095 0.408 2.101", "H -2.468 1.015 1.514", "H 0.541 -3.203 -2.829", "H -0.222 -2.600 -4.025", "H -3.205 -0.488 0.614", "H -1.038 1.551 0.971"], "the products' complex": ["O -0.040 -0.847 2.357", "Si -0.604 -1.533 1.005", "O -0.765 -3.138 1.205", "O -2.084 -1.000 0.523", "C 0.298 -1.447 -1.607", "Si 1.434 -2.900 -2.038", "O 0.422 -1.095 -0.203", "O 2.541 0.347 0.398", "S 2.093 1.801 0.859", "O 1.579 2.492 -0.322", "O 3.300 2.384 1.403", "O 1.034 1.593 1.867", "O -0.586 1.964 -1.916", "O -2.392 1.536 -0.193", "O -1.424 2.802 1.783", "H 0.355 0.056 2.289", "H -0.045 -3.653 1.602", "H -2.889 -1.382 0.909", "H -0.753 -1.675 -1.847", "H 0.576 -0.556 -2.189", "H 2.838 -2.536 -1.726", "H 1.301 -3.193 -3.487", "H 1.055 -4.097 -1.247", "H 1.746 -0.208 0.129", "H -1.683 1.711 -0.936", "H -0.745 2.772 -2.429", "H 0.216 2.148 -1.369", "H -2.339 0.563 0.040", "H -2.056 2.054 0.641", "H -0.520 2.415 1.866", "H -1.863 2.623 2.630"]}, "run_times": ["search by a learned potential (OrbMol-v2) plus a model of solvation (31 atoms): 1,064 s on 32 vCPUs (AMD EPYC).", "convergence of saddles, with the descents to their ends, by B3LYP-D4 in C-PCM water, in PySCF, 8 runs (31 atoms): 135 to 1,456 s each on 16 vCPUs (AMD EPYC).", "relaxation of the lowest candidates by B3LYP-D4 in C-PCM water, in PySCF, 3 runs (31 atoms): 544 to 630 s each on 16 vCPUs (AMD EPYC, Intel Xeon).", "vibrations by B3LYP-D4 in C-PCM water, in PySCF, 5 runs (31 atoms): 878 to 1,262 s each on 32 vCPUs (AMD EPYC, Intel Xeon).", "def2-TZVPD single points in PySCF, in four functionals in SMD water, and in ωB97M-V also in C-PCM and a vacuum, 6 runs (31 atoms): 892 to 1,666 s each on 8 vCPUs (AMD EPYC, Intel Xeon).", "search by a learned potential (OrbMol-v2) plus a model of solvation, 3 runs (14 to 17 atoms): 36 to 750 s each on 16 vCPUs (AMD EPYC, Intel Xeon).", "relaxation of the lowest candidates by B3LYP-D4 in C-PCM water, in PySCF, 4 runs (7 to 15 atoms): 51 to 429 s each on 4 vCPUs (AMD EPYC).", "vibrations by B3LYP-D4 in C-PCM water, in PySCF, 3 runs (7 to 14 atoms): 86 to 440 s each on 4 vCPUs (AMD EPYC).", "relaxation of the lowest candidates by B3LYP-D4 in C-PCM water, in PySCF (17 atoms): 199 s on 8 vCPUs (AMD EPYC).", "vibrations by B3LYP-D4 in C-PCM water, in PySCF, 2 runs (15 to 17 atoms): 154 to 281 s each on 16 vCPUs (AMD EPYC, Intel Xeon).", "search by a learned potential (OrbMol-v2) plus a model of solvation, 2 runs (7 to 8 atoms): 141 to 193 s each on 4 vCPUs (AMD EPYC).", "def2-TZVPD single points in PySCF, in four functionals in SMD water, and in ωB97M-V also in C-PCM and a vacuum, 5 runs (7 to 17 atoms): 83 to 347 s each on 4 vCPUs (AMD EPYC)."]}